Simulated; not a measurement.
{"material": "amorphous SiO₂/largely crystalline HfO₂ with an oxide layer of 50% Lu and 50% Sr", "family": "dipole layers between amorphous silica and largely crystalline hafnia", "design": {"dopant": "Sr", "codopant": "Lu", "share": 50}, "added_cations_1e14_per_cm2": {"Lu": 3.63, "Sr": 3.63}, "method": "Learned potentials made this structure. NEP89 quenched the two films, and PET-MAD relaxed them, and then, with every mass set to 25 u, melted the middle of the stack at 5000 K, held it at 3200 K for 4.5 ps, cooled it to 1400 K in 9 ps and then to 100 K, and relaxed it. r²SCAN at 500 eV (PAW, Γ point, dipole correction) then relaxed it for up to 12 steps, towards 0.12 eV/Å. Atoms tagged 0 stayed where the potentials put them, and those tagged 2 moved as one body. The undoped stacks' and crystalline oxides' values were calculated beforehand in the DFT code, with the same PAW files. A threshold shift is the vacuum step of a blank, which is the same stack with a layer of HfO₂, less this stack's.", "check_against_measurements": "This method missed its check: for six elements, differences between mean shifts were 0.32 V off, where 0.25 was allowed and predicting no change gives 0.44. That supports a large change's direction, and not its size. The other quantities are unchecked. No measured shift was compared for Lu. Measured with Sr alone, in other stacks: the most negative of five caps of unknown dose (Kirsch et al., Applied Physics Letters, 2008), whose shifts were 0.25 to 0.6 V in size (Sivasubramani et al., VLSI Symposium 2007).", "limits": "There is no silicon channel, gate metal or fixed charge, and the layer was put at the interface by hand. The potentials have no explicit long-range electrostatics. PET-MAD's energies favour large dipoles more than r²SCAN's do, so it probably exaggerates differences between layers. The slab's free faces can set its gap. The melt's height is fixed by an assumed volume for each oxide, which the added thickness mostly repeats.", "note": "This is one small glass. Its step scatters from glass to glass by 0.6 to 1.2 V, depending on the layer, so only the mean of many is a prediction. A state's shares are as the DFT code divides it among the atoms, and another division would give other shares.", "zero_of_the_shifts": "The blank only adds HfO₂ to HfO₂, which should shift nothing, yet its vacuum step lies 0.26 ± 0.05 V from that of the stack with no layer, for an unknown cause. So the zero of these shifts is unsure by about that much, and those from the blank were mostly more negative than the measured ones.", "threshold_shift_of_all_cells_V": {"mean": -0.801, "standard_error": 0.08, "cells": 128, "mean_from_the_stack_with_no_layer": -0.537}, "r2SCAN": {"vacuum_step_hafnia_less_silica_eV": -1.558, "slab_gap_eV": 3.674, "highest_filled_state_shares": {"Si": 0.01, "O": 0.93, "Hf": 0.04, "Sr": 0.01, "Lu": 0.0}, "lowest_empty_state_shares": {"Si": 0.0, "O": 0.38, "Hf": 0.62, "Sr": 0.0, "Lu": 0.0}, "threshold_shift_V": -0.069, "largest_force_left_eV_per_angstrom": 0.153, "dopants": {"Lu": {"effective_coordination_number": 5.28, "oxygen_bond_angstrom": 2.203, "share_of_its_oxygens_on_Si": 0.68, "share_of_its_oxygens_on_Hf": 0.4}, "Sr": {"effective_coordination_number": 5.7, "oxygen_bond_angstrom": 2.615, "share_of_its_oxygens_on_Si": 0.6, "share_of_its_oxygens_on_Hf": 0.45}}, "Si_O_Si_bridges": 42, "oxygens_on_one_Si": 13, "O_O_bonds": 0}, "structure_from_the_learned_potentials": {"cell_angstrom": [10.5, 10.5, 29.0], "elements": "Si Si O O Si O O Si O Si Si Si O O O O Si Si O O O O Si O O O O O Si O Si O O O O O Si O Si O Si O O O O O O O O O Si O Si Si Si Si O Si O O O O O Si Si O O O O O O Si O O O O O O Hf O O O O O Hf O O Hf O Hf O O Hf O O O Hf Hf O Hf Hf O O Hf O O O O Hf Hf O Hf Hf Hf O O O O Hf O O O O O O O Hf O Hf Hf O O Hf O O O O Hf Hf Hf O Hf O O Sr Lu Lu O Lu Sr O O O Sr Sr Lu O O O O O O", "tags": "100111101110010111010010101001011010100111000111111010001110000100111010112212212112222221111121121222211212222121211112221111112122212121211122111111111111111111", "positions_angstrom": [[6.896, 0.906, 12.813], [10.06, 7.42, 6.456], [2.42, 7.739, 7.595], [3.934, 8.026, 9.915], [0.506, 9.91, 15.232], [0.586, 3.415, 9.624], [4.083, 4.188, 10.18], [6.4, 3.985, 7.003], [6.393, 0.498, 11.214], [1.795, 9.3, 12.398], [9.343, 0.798, 11.508], [7.18, 6.887, 6.15], [9.618, 8.591, 7.508], [5.834, 8.079, 11.616], [2.889, 2.609, 8.519], [2.191, 10.197, 10.988], [0.78, 2.996, 11.194], [7.537, 5.38, 9.509], [6.654, 5.325, 6.06], [9.888, 6.225, 11.937], [2.307, 5.9, 5.799], [6.117, 7.909, 5.419], [4.538, 2.319, 13.515], [0.992, 3.598, 6.993], [3.25, 8.95, 13.011], [8.722, 7.001, 5.59], [1.076, 7.937, 11.824], [6.251, 1.048, 8.567], [8.091, 9.01, 7.873], [4.178, 0.978, 12.716], [3.432, 8.661, 8.445], [0.421, 9.216, 9.47], [0.662, 8.471, 16.085], [0.709, 1.144, 8.44], [8.444, 1.428, 12.742], [4.889, 4.062, 7.572], [8.968, 4.824, 12.143], [2.571, 5.163, 8.273], [4.986, 8.916, 6.044], [4.408, 5.952, 11.82], [1.421, 10.406, 9.364], [1.056, 6.358, 14.064], [0.806, 8.001, 5.552], [0.138, 6.085, 7.217], [6.625, 2.439, 6.422], [9.226, 9.731, 11.674], [8.556, 1.336, 10.131], [10.168, 3.734, 12.122], [0.319, 1.424, 11.381], [6.045, 6.106, 9.699], [3.377, 4.51, 11.658], [2.778, 10.134, 8.438], [0.973, 6.416, 12.493], [1.266, 2.675, 8.328], [3.678, 4.028, 8.639], [6.469, 0.862, 6.942], [4.12, 3.855, 13.06], [5.106, 6.939, 10.744], [1.572, 0.471, 15.825], [7.447, 4.266, 8.202], [7.717, 10.283, 6.886], [4.834, 8.659, 7.651], [3.55, 8.438, 5.358], [7.229, 0.518, 9.778], [1.484, 5.181, 7.047], [7.299, 7.582, 7.636], [2.307, 3.114, 11.624], [7.742, 9.482, 9.385], [0.88, 9.814, 13.621], [5.354, 0.035, 6.017], [8.672, 6.498, 9.463], [2.321, 7.546, 5.98], [2.226, 6.263, 17.949], [0.235, 4.509, 16.26], [3.535, 4.544, 23.591], [5.981, 8.039, 23.639], [7.861, 9.504, 17.755], [6.3, 6.287, 21.827], [7.417, 1.039, 22.107], [2.345, 8.03, 19.959], [3.58, 6.284, 21.63], [9.474, 10.409, 15.357], [7.506, 6.329, 17.979], [8.834, 9.786, 21.63], [7.418, 4.538, 22.113], [8.788, 8.039, 23.588], [3.534, 1.04, 23.582], [2.169, 8.036, 22.108], [5.976, 1.034, 23.632], [0.926, 4.558, 18.067], [2.766, 1.065, 19.812], [10.104, 4.712, 19.616], [8.952, 9.618, 19.488], [7.788, 3.0, 17.852], [8.782, 1.041, 23.583], [7.971, 1.039, 19.787], [1.061, 8.127, 18.226], [10.082, 6.287, 23.216], [0.122, 10.057, 18.502], [2.169, 4.538, 22.113], [4.834, 9.785, 23.21], [6.299, 2.789, 21.824], [1.054, 9.788, 21.829], [6.291, 4.633, 18.022], [2.552, 3.174, 17.773], [5.979, 4.534, 23.642], [6.08, 4.503, 16.05], [8.828, 2.792, 21.63], [4.831, 6.285, 23.218], [2.166, 1.039, 22.111], [3.579, 2.795, 21.632], [8.923, 6.361, 19.455], [7.42, 8.036, 22.112], [3.651, 2.991, 19.487], [1.05, 6.286, 21.821], [0.068, 2.522, 18.482], [6.215, 2.279, 13.38], [4.866, 7.941, 19.65], [8.954, 3.001, 19.508], [8.786, 4.544, 23.588], [3.582, 9.784, 21.626], [1.049, 2.787, 21.821], [5.409, 10.151, 18.574], [5.89, 8.553, 16.166], [4.883, 4.615, 19.593], [7.589, 8.058, 19.943], [7.656, 9.522, 15.52], [10.209, 6.564, 17.784], [10.081, 9.786, 23.218], [3.674, 6.268, 19.407], [0.731, 8.035, 23.638], [0.725, 1.039, 23.64], [4.831, 2.787, 23.217], [4.966, 6.302, 17.761], [0.729, 4.535, 23.638], [7.609, 4.577, 19.956], [3.538, 8.038, 23.581], [3.72, 9.642, 19.52], [10.08, 2.788, 23.215], [6.216, 7.99, 18.093], [2.672, 9.523, 17.855], [6.672, 1.124, 18.015], [6.305, 9.786, 21.819], [8.828, 6.289, 21.63], [6.44, 6.452, 14.158], [4.466, 9.76, 11.504], [10.093, 6.527, 15.577], [4.096, 2.157, 15.044], [1.491, 1.067, 17.837], [7.974, 3.008, 15.211], [8.276, 4.92, 13.59], [6.857, 0.921, 16.116], [5.243, 2.481, 18.325], [3.984, 10.204, 15.208], [3.519, 4.296, 15.756], [9.631, 8.032, 10.535], [6.667, 10.112, 13.74], [2.015, 5.493, 11.723], [2.358, 4.552, 19.992], [8.335, 7.676, 15.071], [10.153, 7.986, 19.788], [7.892, 4.589, 10.936]]}, "structure_after_r2SCAN": {"cell_angstrom": [10.5, 10.5, 29.0], "elements": "Si Si O O Si O O Si O Si Si Si O O O O Si Si O O O O Si O O O O O Si O Si O O O O O Si O Si O Si O O O O O O O O O Si O Si Si Si Si O Si O O O O O Si Si O O O O O O Si O O O O O O Hf O O O O O Hf O O Hf O Hf O O Hf O O O Hf Hf O Hf Hf O O Hf O O O O Hf Hf O Hf Hf Hf O O O O Hf O O O O O O O Hf O Hf Hf O O Hf O O O O Hf Hf Hf O Hf O O Sr Lu Lu O Lu Sr O O O Sr Sr Lu O O O O O O", "tags": "100111101110010111010010101001011010100111000111111010001110000100111010112212212112222221111121121222211212222121211112221111112122212121211122111111111111111111", "positions_angstrom": [[6.722, 1.223, 12.639], [10.06, 7.42, 6.456], [2.42, 7.739, 7.595], [3.938, 8.071, 9.914], [0.078, 10.248, 14.845], [0.534, 3.441, 9.581], [4.092, 4.205, 10.168], [6.4, 3.985, 7.003], [6.316, 0.747, 11.063], [1.748, 9.453, 12.267], [9.264, 0.919, 11.472], [7.18, 6.887, 6.15], [9.618, 8.591, 7.508], [5.887, 8.083, 11.572], [2.889, 2.609, 8.519], [2.164, 10.327, 10.906], [0.702, 3.086, 11.164], [7.519, 5.421, 9.478], [6.654, 5.325, 6.06], [9.846, 6.363, 11.917], [2.307, 5.9, 5.799], [6.117, 7.909, 5.419], [4.409, 2.502, 13.476], [0.992, 3.598, 6.993], [3.146, 9.067, 12.976], [8.722, 7.001, 5.59], [1.015, 8.07, 11.774], [6.251, 1.048, 8.567], [8.091, 9.01, 7.873], [4.077, 1.185, 12.617], [3.432, 8.661, 8.445], [0.372, 9.271, 9.476], [0.194, 8.808, 15.653], [0.709, 1.144, 8.44], [8.293, 1.67, 12.588], [4.889, 4.062, 7.572], [8.925, 4.971, 12.114], [2.571, 5.163, 8.273], [4.986, 8.916, 6.044], [4.375, 6.044, 11.732], [1.421, 10.418, 9.334], [1.044, 6.407, 13.971], [0.806, 8.001, 5.552], [0.138, 6.085, 7.217], [6.625, 2.439, 6.422], [9.085, 9.866, 11.685], [8.587, 1.383, 10.02], [10.118, 3.876, 12.094], [0.24, 1.539, 11.431], [6.024, 6.151, 9.624], [3.314, 4.621, 11.571], [2.778, 10.134, 8.438], [0.962, 6.543, 12.393], [1.266, 2.675, 8.328], [3.678, 4.028, 8.639], [6.469, 0.862, 6.942], [3.978, 4.036, 13.003], [5.1, 7.012, 10.659], [0.96, 0.958, 15.462], [7.447, 4.266, 8.202], [7.717, 10.283, 6.886], [4.834, 8.659, 7.651], [3.55, 8.438, 5.358], [7.249, 0.568, 9.731], [1.484, 5.181, 7.047], [7.299, 7.582, 7.636], [2.217, 3.261, 11.586], [7.731, 9.501, 9.381], [0.777, 10.09, 13.369], [5.354, 0.035, 6.017], [8.669, 6.523, 9.449], [2.321, 7.546, 5.98], [1.639, 6.665, 17.494], [-0.318, 4.688, 15.856], [2.925, 4.978, 23.094], [5.37, 8.472, 23.141], [7.369, 9.778, 17.296], [5.69, 6.72, 21.329], [6.807, 1.472, 21.609], [1.758, 8.473, 19.47], [2.969, 6.717, 21.133], [9.036, 10.703, 14.83], [6.916, 6.709, 17.478], [8.224, 10.22, 21.132], [6.808, 4.972, 21.615], [8.178, 8.473, 23.09], [2.924, 1.473, 23.084], [1.558, 8.47, 21.611], [5.365, 1.468, 23.134], [0.357, 4.954, 17.68], [2.201, 1.481, 19.345], [9.498, 5.103, 19.173], [8.392, 10.015, 19.008], [7.221, 3.444, 17.337], [8.172, 1.474, 23.086], [7.351, 1.446, 19.259], [0.484, 8.491, 17.732], [9.472, 6.72, 22.718], [-0.444, 10.453, 18.036], [1.559, 4.972, 21.615], [4.223, 10.218, 22.713], [5.689, 3.222, 21.327], [0.444, 10.221, 21.331], [5.655, 5.028, 17.525], [1.967, 3.559, 17.337], [5.369, 4.967, 23.145], [5.276, 4.956, 15.642], [8.217, 3.226, 21.133], [4.221, 6.719, 22.721], [1.555, 1.472, 21.614], [2.968, 3.228, 21.134], [8.316, 6.748, 18.948], [6.81, 8.47, 21.615], [3.093, 3.42, 19.01], [0.44, 6.72, 21.324], [-0.554, 2.9, 18.041], [6.077, 2.567, 13.264], [4.294, 8.4, 19.234], [8.319, 3.417, 19.023], [8.176, 4.978, 23.091], [2.972, 10.218, 21.128], [0.438, 3.221, 21.324], [4.808, 10.567, 17.96], [5.416, 8.886, 15.717], [4.274, 5.058, 19.125], [7.003, 8.458, 19.472], [7.243, 9.713, 15.141], [9.642, 6.867, 17.271], [9.471, 10.22, 22.72], [3.089, 6.721, 18.942], [0.12, 8.468, 23.141], [0.114, 1.472, 23.142], [4.22, 3.221, 22.72], [4.37, 6.785, 17.354], [0.119, 4.968, 23.141], [7.004, 4.996, 19.481], [2.928, 8.471, 23.083], [3.165, 10.066, 19.029], [9.47, 3.221, 22.718], [5.651, 8.38, 17.661], [2.118, 9.909, 17.369], [6.11, 1.554, 17.482], [5.694, 10.219, 21.321], [8.218, 6.722, 21.132], [6.057, 6.46, 13.841], [4.595, 9.843, 11.669], [9.646, 6.674, 15.068], [3.826, 2.345, 14.952], [0.92, 1.485, 17.469], [8.388, 2.976, 14.999], [8.288, 5.142, 13.586], [6.633, 1.239, 15.683], [4.71, 2.917, 17.909], [3.426, 10.439, 15.123], [2.834, 4.606, 15.209], [9.518, 8.156, 10.535], [6.346, 10.328, 13.364], [1.982, 5.654, 11.565], [1.752, 4.969, 19.506], [7.923, 7.903, 14.673], [9.558, 8.357, 19.258], [7.82, 4.685, 10.954]]}, "run_times": ["melt and quench of 2 cells with the learned potential PET-MAD, 64 runs (162 atoms): 1,963 to 6,374 s each on 4 vCPUs (AMD EPYC, Intel Xeon).", "r²SCAN relaxation, 128 runs (162 atoms): 132 to 959 s each on 16 vCPUs (AMD EPYC, Intel Xeon).", "HSE06 single point, 4 runs (162 atoms): 443 to 1,154 s each on 16 vCPUs (AMD EPYC, Intel Xeon)."]}